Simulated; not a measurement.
{"formula": "Sc2Cr2Si2C", "space_group": "C2/m", "property": "relaxed structure and formation energy", "method": {"name": "r²SCAN", "program": "dft", "known_error": "On magnetic metals in our tests, it missed measured formation enthalpies by 0.08 eV per atom and volumes by 2% on average. Its competing phases and elements may have used any of our builds. Put on one zero, their energies agreed within 0.13 meV per atom in nine of ten, but about one magnetic run in fifty ended in another state."}, "notes": ["A learned potential took the relaxation's first steps, and DFT finished it. No distortion of lower symmetry was looked for, except any that an order of spins or orbitals brings, so the crystal may be unstable against one.", "The hull is built from a list of measured and predicted phases of these elements, in the same method. Most of those were relaxed by a learned potential and then loosely by DFT, which in a few left the potential's cell as it was.", "In our tests the cohesive energies of 22 transition metals missed by 0.4 eV per atom on average, and a compound carries its elements' errors in proportion.", "The states at the Fermi level are averaged over about 0.1 eV.", "Our list of phases has no other structure of this formula, so none was compared.", "r²SCAN puts the magnetic metals Cr, Fe and Co too low in energy beside many of their compounds, so one that has been made can seem unstable, most of all where that element is among its competing phases. In our tests, the formation energies of CoSb, Co₂P, Zr₂Co, HfCo₂, FeGe, FeSi and Cr₃Si lay about 0.1 to 0.2 eV per atom above measured ones, but those of Pt's alloys with Cr or Fe (CrPt₃, FePt, FePt₃ and Fe₃Pt) lay about as far below.", "r²SCAN can give a metal moments that are too large, or that the real one lacks, and can choose the wrong order."], "structure": {"cell": {"a": 10.349, "b": 3.571, "c": 6.68, "beta": 124.7}, "sites": [["Sc", "4i", 0.4311, 0, 0.7169], ["Cr", "4i", 0.2068, 0, 0.079], ["Si", "4i", 0.1356, 0, 0.6605], ["C", "2a", 0, 0, 0]], "relaxed_in": "r²SCAN", "before_relaxation": {"source": "a calculated one from the Open Quantum Materials Database", "space_group": "C2/m", "cell": {"a": 10.343, "b": 3.503, "c": 6.698, "beta": 124.4}, "sites": [["Sc", "4i", 0.4302, 0, 0.7157], ["Cr", "4i", 0.2048, 0, 0.0757], ["Si", "4i", 0.1363, 0, 0.6613], ["C", "2a", 0, 0, 0]]}}, "values": {"formation_energy_eV_per_atom": -0.546, "energy_above_hull_meV_per_atom": 0, "cohesive_energy_eV_per_atom": 5.11, "band_gap_eV": 0.0, "states_at_fermi_level_per_eV_per_atom": 0.5, "unenhanced_sommerfeld_coefficient_mJ_per_K2_per_mol_of_atoms": 1.19, "density_g_per_cm3": 4.29, "volume_Å3_per_atom": 14.5, "magnetic_order": "antiferromagnetic", "kind_of_order_is_decided_in_this_method": true, "net_moment_μB_per_formula_unit": 0.0, "dimensions_of_bonding": 3, "is_polar": false, "nearest_neighbours_Å": {"Cr–C": 1.89, "Si–Si": 2.37, "Sc–C": 2.4}, "neighbours": {"Sc": "2 C at 2.40 Å (96° apart), 5 Si (2 at 2.84, 1 at 2.86 and 2 at 2.95 Å), 6 Cr (4 at 3.05, 1 at 3.18 and 1 at 3.50 Å) and 5 Sc (1 at 3.19, 2 at 3.57 and 2 at 3.64 Å)", "Cr": "1 C at 1.89 Å, 3 Si (2 at 2.38 and 1 at 2.45 Å), 2 Cr at 2.49 Å and 5 Sc (4 at 3.05 and 1 at 3.18 Å)", "Si": "1 Si at 2.37 Å, 3 Cr (2 at 2.38 and 1 at 2.45 Å) and 5 Sc (2 at 2.84, 1 at 2.86 and 2 at 2.95 Å)", "C": "2 Cr at 1.89 Å (180° apart) and 4 Sc at 2.40 Å [CCr₂Sc₄ octahedron, angles 84 to 96°]"}, "lowest_mixture_of_other_formulas": [{"formula": "Sc2Cr3Si4", "space_group": "P4_12_12", "share_of_atoms": 0.429, "formation_energy_eV_per_atom": -0.529, "structure_is_from": "OQMD"}, {"formula": "Sc2Cr2C3", "space_group": "C2/m", "share_of_atoms": 0.333, "formation_energy_eV_per_atom": -0.442, "structure_is_by_analogy": true}, {"formula": "ScCrSi", "space_group": "P4/nmm", "share_of_atoms": 0.143, "formation_energy_eV_per_atom": -0.587, "structure_is_from": "our own calculations"}, {"formula": "ScSi", "space_group": "Cmcm", "share_of_atoms": 0.095, "formation_energy_eV_per_atom": -0.87, "structure_is_from": "the Materials Project"}], "energy_above_that_mixture_meV_per_atom": -5}, "notes_on_the_results": {"notes": ["The formation energy is relative to hcp Sc (ferromagnetic in r²SCAN, unlike the real metal; the moments lower that metal by about 40 meV per Sc atom), antiferromagnetic bcc Cr, diamond Si and graphite.", "The relaxed crystal is itself among the listed phases, one from Alexandria."]}, "run_times": {"relaxation_and_ground_state": ["The learned potential PET-OMat, first guess at the structure, which DFT may not use (7 atoms): 10 s on 4 vCPUs (AMD EPYC).", "r²SCAN single point, 14 runs (7 atoms): from 10 s (320 k-points, light settings) to 41 s (320 k-points, spin-polarised, light settings) on 4 vCPUs (AMD EPYC), summing to 4.5 min.", "r²SCAN single point, 16 runs: from 10 s (14 atoms, 160 k-points, spin-polarised, light settings) to 26 s (14 atoms, 150 k-points, spin-polarised, light settings) on 16 vCPUs (AMD EPYC), summing to 4.1 min.", "r²SCAN relaxation, 3 runs (7 atoms): from 9 s (432 k-points, 6 steps) to 26 s (360 k-points, spin-polarised, 8 steps) on 16 vCPUs (AMD EPYC), summing to 47 s.", "r²SCAN single point with band energies (7 atoms, 882 k-points, bands at 596 k-points, spin-polarised): 35 s on 16 vCPUs (AMD EPYC).", "Together these used 1.8 vCPU-hours."]}}